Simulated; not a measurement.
{"formula": "PbSe", "space_group": "Fm-3m", "property": "the optical frequencies, with the atoms that move in each", "method": {"name": "lattice dynamics at Γ, starting from the crystal as relaxed in B3LYP", "program": "our DFT code", "run_in": "B3LYP", "as_run": ["Our DFT code calculated the vibrations at Γ by perturbation theory in B3LYP, for the relaxed crystal."], "by_quantity": ["highest phonon at Γ without LO–TO splitting: B3LYP; negative for an imaginary frequency, so the structure is unstable in this method"], "in_general": "The harmonic frequencies at the zone centre of the primitive cell are calculated in the ground state's own method and magnetic order, for a metal or an insulator. They leave out the longitudinal shift, anharmonicity and the rest of the zone, so they can't show that a crystal is stable. Against 15 or more crystals' measurements, r²SCAN's and HSE06's highest frequency was typically 2 or 3% off, more if soft. Our DFT code gives the force constants, or VASP the forces on displaced atoms, from which our own scripts take them. The scripts impose the crystal's symmetry and the acoustic sum rule, and find the modes.", "caveats": ["An imaginary frequency means that in B3LYP the crystal would distort along that vibration."]}, "notes": ["Our DFT code calculated the vibrations at Γ by perturbation theory in B3LYP, for the relaxed crystal."], "caution": "Some of these results are doubtful; see the notes after them.", "values": {"lowest_optical_vibration_at_Γ_in_cm⁻¹": -44, "highest_vibration_at_Γ_without_the_longitudinal_shift_in_cm⁻¹": -44}, "structure": {"cell": {"a": 6.295}, "sites": [["Pb", "4a", 0, 0, 0], ["Se", "4b", 0.5, 0.5, 0.5]], "relaxed_in": "B3LYP", "starting_structure": "a measured one from the Crystallography Open Database"}, "notes_on_the_results": {"notes": ["Optical vibrations at Γ in cm⁻¹: 44i (×3). Its kinetic energy is 72% Se and 28% Pb. In a polar crystal these are the transverse frequencies.", "An imaginary frequency means that in B3LYP the crystal would distort along that vibration. Moving the atoms along the vibration at 44i cm⁻¹ would lower the space group to I4mm, R3m or Imm2, or further, depending on how its components are combined.", "With an imaginary vibration, no element's frequency in step with its copies is given, nor the root mean square of all."]}, "run_times": {"this_calculation": ["Our DFT code, B3LYP DFPT Γ-point phonons with their ground state (2 atoms, 7×7×7 k-mesh): 37 s on 16 vCPUs (Intel Xeon)."]}}